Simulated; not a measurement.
{"formula": "Pb2(VO)3(SeO3)5", "space_group": "Pnma", "property": "relaxed structure and ground state", "method": {"name": "PBE+D3", "program": "dft", "in_general": "The crystal is relaxed with density functional theory in a plane-wave PAW code, using PBE+D3, with spin. That is PBE, a GGA functional, with the D3(BJ) correction for dispersion forces. DFT starts from a learned potential's guess (PET-MAD or PET-OMat) where that lies near the starting structure, and from the starting structure too where the guess goes far. A few collinear magnetic orders are tried wherever a moment survives, and the relaxation keeps the starting symmetry unless such an order lowers it. All this is at 0 K, for perfectly ordered crystals, without zero-point energy, spin–orbit coupling or a Hubbard U.", "caveats": ["Spin–orbit coupling, which is left out, may narrow or close this gap. In our tests on 186 insulators with lead, pooled over methods from PBE and r²SCAN to hybrids and G₀W₀, it took 0.3 eV off the gap in the median, and up to 1.4."]}, "caution": "Some of these results are doubtful; see the notes after them.", "structure": {"cell": {"a": 16.93, "b": 10.815, "c": 9.069}, "sites": [["Pb", "4c", 0.193, 0.25, 0.1197], ["Pb", "4c", 0.2804, 0.25, 0.6421], ["V", "4c", 0.4751, 0.25, 0.5172], ["V", "8d", 0.1543, 0.5068, 0.4705], ["Se", "4c", 0.0576, 0.25, 0.5983], ["Se", "8d", 0.0441, 0.0167, 0.1804], ["Se", "8d", 0.1858, 0.5191, 0.8264], ["O", "4c", 0.0362, 0.25, 0.7782], ["O", "4c", 0.4294, 0.25, 0.3606], ["O", "8d", 0.0558, 0.1152, 0.029], ["O", "8d", 0.0814, 0.6019, 0.4612], ["O", "8d", 0.0922, 0.6139, 0.1129], ["O", "8d", 0.1177, 0.085, 0.2845], ["O", "8d", 0.1272, 0.1283, 0.6032], ["O", "8d", 0.2131, 0.5642, 0.6477], ["O", "8d", 0.2436, 0.6231, 0.9176], ["O", "8d", 0.2477, 0.6027, 0.3635]], "relaxed_in": "PBE+D3", "starting_structure": "a measured one from the Crystallography Open Database", "before_relaxation": {"space_group": "Pnma", "cell": {"a": 17.013, "b": 10.71, "c": 9.059}, "sites": [["Pb", "4c", 0.1918, 0.25, 0.1327], ["Pb", "4c", 0.2823, 0.25, 0.644], ["V", "4c", 0.4787, 0.25, 0.5202], ["V", "8d", 0.1573, 0.5075, 0.4729], ["Se", "4c", 0.0622, 0.25, 0.6052], ["Se", "8d", 0.0455, 0.0188, 0.1835], ["Se", "8d", 0.1869, 0.519, 0.8268], ["O", "4c", 0.0421, 0.25, 0.7823], ["O", "4c", 0.4294, 0.25, 0.3704], ["O", "8d", 0.058, 0.1164, 0.0352], ["O", "8d", 0.0869, 0.605, 0.4687], ["O", "8d", 0.0887, 0.6137, 0.1181], ["O", "8d", 0.1191, 0.0821, 0.2867], ["O", "8d", 0.1292, 0.1309, 0.6037], ["O", "8d", 0.2156, 0.5633, 0.6531], ["O", "8d", 0.2422, 0.6227, 0.9207], ["O", "8d", 0.2488, 0.6019, 0.3646]]}}, "values": {"volume_Å3_per_atom": 14.83, "density_g_per_cm3": 5.0, "formation_energy_eV_per_atom": -1.367, "band_gap_eV": 1.16, "least_direct_gap_eV": 1.16, "magnetic_order": "antiferromagnetic", "net_spin_moment_μB_per_formula_unit": 0.0, "largest_atomic_spin_moment_μB": 0.65}, "measured": ["The calculation began from the structure of COD 4315914 (Li et al., Inorganic Chemistry, 2010, doi:10.1021/ic100462r)."], "notes_on_the_results": {"notes": ["Relaxed Pb₂(VO)₃(SeO₃)₅: space group Pnma, 112 atoms in the primitive cell, 14.83 Å³ per atom, 5.00 g/cm³", "Neighbours: Pb1 has 8 O at 2.57 to 2.99 Å [2 more O at 3.21 Å]. Pb2 has 8 O at 2.49 to 2.93 Å. V1 and V2 have 6 O (1 at 1.61 to 1.62 and 5 at 1.95 to 2.28 Å) [VO₆ octahedron, uneven bonds, angles 69 to 109°]. Se1, Se2 and Se3 have 3 O at 1.67 to 1.77 Å [SeO₃ trigonal pyramid]. O1 has 1 Se at 1.67 Å and 1 V at 2.12 Å (Se–O–V 163°). O2 and O4 have 1 V at 1.61 to 1.62 Å. O3, O5, O6 and O7 have 1 Se at 1.73 to 1.77 Å, 1 V at 1.95 to 2.05 Å (Se–O–V 117 to 134°) and 1 Pb at 2.63 to 2.93 Å. O8 has 1 Se at 1.75 Å, 1 V at 1.99 Å (Se–O–V 122°) and 1 Pb at 2.57 Å. O9 has 1 Se at 1.71 Å, 1 V at 2.28 Å and 1 Pb at 2.49 Å. O10 has 1 Se at 1.77 Å, 1 V at 2.12 Å (Se–O–V 101°) and 2 Pb at 2.61 and 2.99 Å. The shortest Pb–V distance is 3.49 Å.", "Formation energy: −1.367 eV per atom, from fcc Pb (space group Fm-3m), bcc V (space group Im-3m), trigonal Se (space group P3_121) and O₂ molecules.", "Magnetism: antiferromagnetic, with no net moment. Spins are opposed in all of the V2–V2 pairs at 5.26 Å and in half of the V1–V2 pairs at 5.35 Å. The moments within atomic spheres, whose radii are about 0.4 of each atom's shortest bond and so grow with it, are V1 ±0.65, V2 ±0.65, O2 ±0.08, O4 ±0.07 μB. A doubled cell would be over our limit of 160 atoms, so spins that are one cell apart were parallel in every start.", "This is the lowest state found from 46 collinear starts. On the structure relaxed from parallel spins, rougher runs with fewer k-points give the states these energies in meV per V, by the share of pairs that are opposed: this order (all of V2–V2 at 5.26 Å, half of V1–V2 at 5.35 Å and all of V2–V2 at 5.57 Å), −2.5; half of V2–V2 at 5.26 Å, half of V1–V2 at 5.35 Å and all of V2–V2 at 5.57 Å, −2.4; half of V2–V2 at 5.26 Å, all of V1–V2 at 5.35 Å and all of V2–V2 at 5.57 Å, −2.4; parallel, 0. With each relaxed and with the full k-points, this state lies 2.6 meV per V below parallel spins. The list leaves out further states, from −2.2 up.", "Band gap (PBE+D3): 1.16 eV, direct, at Γ. The valence bands are as high at the zone-boundary point k = (0, 0.5, 0.5), to within 0.01 eV. Spin–orbit coupling, which is left out, may narrow or close this gap. In our tests on 186 insulators with lead, pooled over methods from PBE and r²SCAN to hybrids and G₀W₀, it took 0.3 eV off the gap in the median, and up to 1.4. Here k is in the reciprocal axes of the conventional cell."], "on_the_method": {"caveats": ["D3's coefficients change steeply with this crystal's size, which may have given it a false cell, energy, modulus or magnetic order."]}}, "run_times": {"this_calculation": ["The learned potential PET-OMat, first guess at the structure, which DFT may not use (112 atoms): 21 s on 4 vCPUs (AMD EPYC).", "PBE+D3 single point, 48 runs (112 atoms): from 22 s (8 k-points, light settings) to 14 min (8 k-points, spin-polarised, light settings) on 16 vCPUs, summing to 85 min.", "PBE+D3 relaxation, 7 runs (112 atoms, spin-polarised): from 99 s (24 k-points, 2 steps) to 30 min (24 k-points, 3 steps) on 16 vCPUs (Intel Xeon), summing to 81 min.", "PBE+D3 single point with band energies, 2 runs (112 atoms, 24 k-points, spin-polarised): 9.9 min (bands at 38 k-points) and 11 min (bands at 21 k-points) on 16 vCPUs.", "s-dftd3, D3 dispersion energies at several volumes (112 atoms): 2 s on 4 vCPUs (AMD EPYC).", "Together these used 50 vCPU-hours."]}}